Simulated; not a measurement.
{"material": "LaSi on CdZnTe₂(001)", "family": "semiconductors under one contact", "design": {"semiconductor": "CdZnTe2", "face": "(001)", "contact": "LaSi"}, "name": "LaSi on CdZnTe₂(001)", "semiconductor": "CdZnTe2", "semiconductor_face": "(001)", "contact": "LaSi", "contact_structure": "FeB type", "contact_space_group": "Pnma", "spin": "none, so any magnetic order is left out", "terminating_element": null, "segregated_element": null, "method": "Periodic cells of alternating semiconductor and contact, each with two interfaces and its own orientation of the contact, which takes the strain. The learned potential PET-MAD chose each cell's endings and arrangement. Our DFT code then relaxed all but the semiconductor's middle in r²SCAN (PAW, 480 eV). A barrier joins r²SCAN's Fermi level to the bulk's HSE06 band edges through the electrostatic potential in that middle, with spin–orbit coupling in the valence edge. It and the interface energy are means of the cell's two interfaces. The interface energy is against the bulk semiconductor and the strained contact, whose strain energy is the learned potential's, at the chemical potentials given, which are in the middle of any range that is left free, and against the pure element for any added atoms. That with no reservoir has each cell at the potentials that favour it least, of those that the two crystals allow with the difference between the two mixed elements held as given. A relaxation has settled once its forces are under 0.12 eV/Å and the next step promises under 0.03 eV, or once they are under 0.35 eV/Å and two steps have gained under 0.03 eV.", "check_against_measurements": {"summary": "The calculated electron barriers were compared with 84 published values, for cleanly laid metals and a few silicides on 16 semiconductors, and their difference between two semiconductors under one contact was 0.42 eV off (root mean square), or 0.38 eV without two partly finished cases. Diamond, SiC, GaN and ZnO were then set aside, as their barriers had been 0.6 to 1.2 eV off in separate checks of changing the contact, and on the other eleven it was 0.30 eV off, against 0.58 eV for predicting none, with barriers that were 0.16 eV too low on average, and nearly 0.4 eV on ZnS, ZnTe and CdTe. The difference between two contacts on one III–V crystal was worse than predicting none, and so was that between two nitrides or other such compounds on Si or Ge. On Ge, counting a later comparison, six of the seven contacts that were calculated under 0.35 eV measure 0.49 to 0.60. The ordered alloys, InAs, GaSb, AlSb, AlP, BP, BAs, BeTe, CdSe, the polar faces of CdS, compound contacts on any of these but Si and Ge, hole barriers, interface energies and the effect of changing the face are unchecked.", "properties": {"electron barrier": {"bar": "missed, with an error in a change of 0.42 eV, against a bar of 0.40 and 1.50 for predicting no change, once two partly finished cases are counted", "least_change_taken_as_resolved": "0.45 eV"}}, "failed": {"a barrier's change between two contacts on one III–V crystal": "an error in a change of 0.22 eV, against a bar of 0.40 and 0.17 for predicting no change", "a barrier's change between two nitrides or other such compounds on Si or Ge": "an error in a change of 0.36 eV, against a bar of 0.40 and 0.26 for predicting no change"}}, "notes": ["every interface is clean and at 0 K; the search lets the outer 3 to 4 Å of each crystal mix, which for a reactive metal can take up most or all of the contact, as that may be only 11 Å thick", "the search is short and can miss the lowest arrangement, and the barriers have no image lowering or band bending", "the k-mesh is shifted to leave out the zone's centre, so states at a band's very edge aren't sampled; a negative barrier means that the Fermi level lies in the band, and its size is rough", "VASP supplied the band edges' small steps from the k-mesh to the true extrema, and the spin–orbit shift", "the two mixed elements' chemical potentials differ as the energies of formation of CdTe and ZnTe do, or as nearly as the contact allows", "CdZnTe₂ is an ordered crystal, which stands for the alloy with equal parts", "a parent compound's calculated gap is 0.2 to 0.4 eV too narrow, so this crystal's is probably narrower than the real alloy's"], "caution": "Some of these results are doubtful; see the notes after them.", "electron_barrier_eV": 0.28, "hole_barrier_eV": 1.2, "hse06_band_gap_eV": 1.48, "interface_energy_J_per_m2": -0.83, "interface_energy_with_no_reservoir_J_per_m2": 0.04, "values_are": "means over the cells", "cells_without_a_result": 0, "barrier_standard_error_eV": 0.18, "barrier_standard_error_is": "from the difference between a cell's two interfaces", "chemical_potentials_against_the_elements_eV": {"Cd": -0.56, "Zn": -0.56, "Te": -0.56, "La": -0.8, "Si": -0.8}, "cells": [{"contact_face": "(100)", "contact_strains_percent": [5.0, 4.1], "area_angstrom2": 79.8, "formula": "Cd16La32Si24Te38Zn16", "electron_barrier_eV": 0.44, "hole_barrier_eV": 1.04, "interface_energy_J_per_m2": -1.01, "rough_electron_barriers_at_the_semiconductors_upper_and_lower_faces_from_the_field_in_its_middle_eV": [0.08, 0.8], "k_mesh": [4, 2, 1], "largest_force_eV_per_angstrom": 0.051, "relaxation_settled": true, "thickest_mixed_layer_angstrom": 2.6, "contact_atoms": 56, "contact_atoms_over_3.6_angstrom_from_the_semiconductors": 42, "structure_from_the_learned_potential": {"lattice_angstrom": [[4.468, 4.468, 0.0], [-8.936, 8.936, 0.0], [3.123, -1.042, 48.072]], "species": ["Si", "Si", "Si", "Si", "Si", "Si", "La", "La", "La", "La", "La", "La", "Te", "Te", "Te", "Te", "Te", "Cd", "La", "Cd", "Cd", "Cd", "Te", "Te", "Te", "Te", "Zn", "Zn", "Zn", "Zn", "Te", "Te", "Te", "Te", "Cd", "Cd", "Cd", "Cd", "Te", "Te", "Te", "Te", "Zn", "Zn", "Zn", "Zn", "Te", "Te", "Te", "Te", "Cd", "Cd", "Cd", "Cd", "Te", "Te", "Te", "Te", "Zn", "Zn", "Zn", "Zn", "Te", "Te", "Te", "Te", "Cd", "Cd", "Cd", "Cd", "Te", "Te", "Te", "Te", "Zn", "Zn", "Zn", "La", "Te", "Te", "Zn", "Te", "Te", "Te", "La", "La", "La", "La", "La", "La", "Si", "Si", "Si", "Si", "Si", "Si", "La", "La", "La", "La", "La", "La", "Si", "Si", "Si", "Si", "Si", "Si", "La", "La", "La", "La", "La", "La", "Si", "Si", "Si", "Si", "Si", "Si", "La", "La", "La", "La", "La", "La"], "cartesian_positions_angstrom": [[-1.782, 7.791, -18.242], [-4.798, 10.821, -18.198], [1.182, 4.876, -18.181], [-2.404, 10.248, -17.582], [0.642, 7.262, -17.559], [3.584, 4.311, -17.507], [-4.552, 7.975, -16.809], [1.339, 2.115, -16.744], [-1.573, 5.058, -16.658], [-0.948, 8.715, -15.292], [-3.905, 11.64, -15.182], [2.054, 5.762, -15.152], [-6.138, 9.373, -14.494], [-3.206, 6.431, -14.344], [-0.141, 3.503, -14.211], [-2.366, 9.931, -12.75], [3.523, 4.452, -12.564], [-0.048, 7.058, -12.576], [1.7, 1.916, -11.897], [-4.621, 8.668, -11.72], [2.31, 6.128, -10.499], [-6.699, 7.324, -10.54], [-0.18, 6.674, -9.473], [-4.699, 11.134, -9.38], [-4.194, 6.685, -9.309], [0.166, 2.248, -9.151], [-0.004, 8.932, -7.888], [-4.45, 8.88, -7.862], [-0.0, -0.123, -7.786], [-0.022, 4.569, -7.798], [-2.234, 8.936, -6.376], [-6.702, 8.936, -6.376], [2.234, 4.468, -6.376], [-2.234, 4.468, -6.376], [-2.234, 6.702, -4.653], [-6.702, 6.702, -4.653], [2.234, 2.234, -4.653], [2.234, 6.702, -4.653], [0.0, 6.702, -2.929], [-4.468, 6.702, -2.929], [-4.468, 11.169, -2.929], [0.0, 2.234, -2.929], [0.0, 8.936, -1.464], [-4.468, 8.936, -1.464], [0.0, 0.0, -1.464], [0.0, 4.468, -1.464], [-2.234, 8.936, 0.0], [-6.702, 8.936, 0.0], [2.234, 4.468, 0.0], [-2.234, 4.468, 0.0], [-2.234, 6.702, 1.724], [-6.702, 6.702, 1.724], [2.234, 2.234, 1.724], [2.234, 6.702, 1.724], [0.0, 6.702, 3.447], [-4.468, 6.702, 3.447], [-4.468, 11.169, 3.447], [0.0, 2.234, 3.447], [0.0, 8.936, 4.912], [-4.468, 8.936, 4.912], [0.0, 0.0, 4.912], [0.0, 4.468, 4.912], [-2.234, 8.936, 6.376], [-6.702, 8.936, 6.376], [2.234, 4.468, 6.376], [-2.234, 4.468, 6.376], [-2.147, 6.687, 8.126], [-6.643, 6.696, 7.985], [2.13, 2.246, 8.088], [2.218, 6.706, 8.116], [-4.408, 11.196, 9.66], [-4.528, 6.484, 9.822], [-0.048, 2.371, 9.91], [0.028, 6.801, 10.007], [-4.202, 8.867, 10.718], [-0.262, 4.602, 11.497], [-0.425, 8.946, 11.596], [-8.434, 8.954, 12.082], [-2.742, 8.557, 12.784], [-6.236, 11.316, 12.846], [-1.145, 4.277, 13.709], [-3.764, 4.69, 14.155], [-6.688, 7.663, 14.382], [-0.918, 1.624, 14.394], [-4.492, 9.929, 15.216], [-1.499, 6.918, 15.267], [1.416, 3.894, 15.326], [-5.13, 6.242, 16.728], [-2.222, 3.307, 16.747], [-8.165, 9.205, 16.818], [-2.935, 8.466, 17.573], [-5.942, 11.415, 17.616], [0.016, 5.504, 17.653], [-2.4, 6.043, 18.233], [-5.374, 8.995, 18.237], [0.531, 3.053, 18.268], [2.688, 5.182, 19.434], [-0.279, 8.165, 19.424], [-3.257, 11.123, 19.425], [-6.954, 10.421, 20.601], [-0.998, 4.478, 20.615], [-3.972, 7.449, 20.594], [-4.645, 12.725, 21.756], [1.308, 6.775, 21.765], [-1.67, 9.749, 21.763], [-0.735, 1.752, 22.306], [-3.716, 4.738, 22.307], [-6.69, 7.707, 22.301], [1.58, 4.067, 23.46], [-1.403, 7.049, 23.466], [-4.38, 10.023, 23.461], [-8.102, 9.278, 24.657], [-2.146, 3.327, 24.659], [-5.128, 6.305, 24.663], [-5.944, 11.43, 25.816], [0.01, 5.476, 25.814], [-2.977, 8.461, 25.822], [0.567, 3.049, 26.356], [-2.425, 6.038, 26.369], [-5.399, 9.009, 26.371], [2.742, 5.213, 27.504], [-0.257, 8.2, 27.51], [-3.231, 11.182, 27.525], [-6.987, 10.407, 28.698], [-1.031, 4.427, 28.674], [-4.022, 7.427, 28.702]]}, "structure_relaxed_in_r2scan": {"lattice_angstrom": [[4.468, 4.468, 0.0], [-8.936, 8.936, 0.0], [3.122, -1.058, 48.239]], "species": ["Si", "Si", "Si", "Si", "Si", "Si", "La", "La", "La", "La", "La", "La", "Te", "Te", "Te", "Te", "Te", "Cd", "La", "Cd", "Cd", "Cd", "Te", "Te", "Te", "Te", "Zn", "Zn", "Zn", "Zn", "Te", "Te", "Te", "Te", "Cd", "Cd", "Cd", "Cd", "Te", "Te", "Te", "Te", "Zn", "Zn", "Zn", "Zn", "Te", "Te", "Te", "Te", "Cd", "Cd", "Cd", "Cd", "Te", "Te", "Te", "Te", "Zn", "Zn", "Zn", "Zn", "Te", "Te", "Te", "Te", "Cd", "Cd", "Cd", "Cd", "Te", "Te", "Te", "Te", "Zn", "Zn", "Zn", "La", "Te", "Te", "Zn", "Te", "Te", "Te", "La", "La", "La", "La", "La", "La", "Si", "Si", "Si", "Si", "Si", "Si", "La", "La", "La", "La", "La", "La", "Si", "Si", "Si", "Si", "Si", "Si", "La", "La", "La", "La", "La", "La", "Si", "Si", "Si", "Si", "Si", "Si", "La", "La", "La", "La", "La", "La"], "cartesian_positions_angstrom": [[-1.824, 7.745, -18.289], [-4.828, 10.815, -18.239], [1.155, 4.864, -18.236], [-2.391, 10.299, -17.597], [0.671, 7.291, -17.601], [3.59, 4.329, -17.548], [-4.562, 7.96, -16.804], [1.296, 2.131, -16.756], [-1.584, 5.061, -16.67], [-0.941, 8.703, -15.306], [-3.926, 11.642, -15.179], [2.052, 5.78, -15.17], [-6.161, 9.413, -14.515], [-3.211, 6.458, -14.328], [-0.109, 3.54, -14.188], [-2.371, 9.97, -12.79], [3.61, 4.471, -12.575], [-0.088, 6.985, -12.594], [1.788, 1.943, -11.866], [-4.611, 8.613, -11.806], [2.307, 6.186, -10.594], [-6.717, 7.36, -10.573], [-0.177, 6.666, -9.477], [-4.686, 11.153, -9.353], [-4.23, 6.662, -9.312], [0.142, 2.259, -9.164], [0.0, 8.932, -7.895], [-4.444, 8.863, -7.885], [-0.001, -0.104, -7.802], [-0.019, 4.58, -7.807], [-2.234, 8.936, -6.376], [-6.702, 8.936, -6.376], [2.234, 4.468, -6.376], [-2.234, 4.468, -6.376], [-2.234, 6.702, -4.653], [-6.702, 6.702, -4.653], [2.234, 2.234, -4.653], [2.234, 6.702, -4.653], [0.0, 6.702, -2.929], [-4.468, 6.702, -2.929], [-4.468, 11.169, -2.929], [0.0, 2.234, -2.929], [0.0, 8.936, -1.464], [-4.468, 8.936, -1.464], [0.0, 0.0, -1.464], [0.0, 4.468, -1.464], [-2.234, 8.936, 0.0], [-6.702, 8.936, 0.0], [2.234, 4.468, 0.0], [-2.234, 4.468, 0.0], [-2.234, 6.702, 1.724], [-6.702, 6.702, 1.724], [2.234, 2.234, 1.724], [2.234, 6.702, 1.724], [0.0, 6.702, 3.447], [-4.468, 6.702, 3.447], [-4.468, 11.169, 3.447], [0.0, 2.234, 3.447], [0.0, 8.936, 4.912], [-4.468, 8.936, 4.912], [0.0, 0.0, 4.912], [0.0, 4.468, 4.912], [-2.234, 8.936, 6.376], [-6.702, 8.936, 6.376], [2.234, 4.468, 6.376], [-2.234, 4.468, 6.376], [-2.146, 6.687, 8.146], [-6.653, 6.693, 7.98], [2.097, 2.245, 8.083], [2.206, 6.706, 8.134], [-4.43, 11.221, 9.609], [-4.544, 6.532, 9.81], [-0.051, 2.377, 9.887], [0.022, 6.822, 10.009], [-4.225, 8.929, 10.727], [-0.296, 4.599, 11.489], [-0.466, 8.991, 11.584], [-8.394, 8.932, 12.064], [-2.767, 8.541, 12.764], [-6.216, 11.304, 12.781], [-1.204, 4.22, 13.681], [-3.797, 4.727, 14.088], [-6.669, 7.654, 14.346], [-0.954, 1.568, 14.315], [-4.504, 9.928, 15.188], [-1.444, 6.863, 15.231], [1.349, 3.875, 15.265], [-5.118, 6.213, 16.698], [-2.206, 3.343, 16.666], [-8.181, 9.205, 16.739], [-2.91, 8.466, 17.544], [-5.94, 11.444, 17.577], [0.056, 5.514, 17.647], [-2.399, 6.027, 18.232], [-5.413, 8.956, 18.231], [0.481, 3.037, 18.254], [2.718, 5.176, 19.434], [-0.258, 8.192, 19.426], [-3.252, 11.15, 19.405], [-6.944, 10.432, 20.597], [-0.979, 4.495, 20.609], [-3.952, 7.463, 20.592], [-4.69, 12.672, 21.782], [1.267, 6.726, 21.779], [-1.723, 9.717, 21.774], [-0.7, 1.788, 22.336], [-3.668, 4.78, 22.34], [-6.652, 7.74, 22.322], [1.559, 4.036, 23.504], [-1.424, 7.025, 23.499], [-4.401, 10.001, 23.504], [-8.114, 9.253, 24.714], [-2.171, 3.307, 24.716], [-5.146, 6.281, 24.716], [-5.894, 11.475, 25.881], [0.052, 5.523, 25.88], [-2.933, 8.495, 25.894], [0.532, 3.004, 26.439], [-2.466, 6.001, 26.436], [-5.434, 8.961, 26.441], [2.76, 5.228, 27.606], [-0.244, 8.208, 27.619], [-3.215, 11.194, 27.62], [-6.957, 10.418, 28.793], [-1.032, 4.434, 28.765], [-4.001, 7.436, 28.795]]}}, {"contact_face": "(100)", "contact_strains_percent": [-0.4, -1.3], "area_angstrom2": 119.8, "formula": "Cd23La47Si40Te56Zn23", "electron_barrier_eV": 0.11, "hole_barrier_eV": 1.36, "interface_energy_J_per_m2": -0.64, "k_mesh": [4, 2, 1], "largest_force_eV_per_angstrom": 0.057, "relaxation_settled": true, "thickest_mixed_layer_angstrom": 4.5, "contact_atoms": 87, "contact_atoms_over_3.6_angstrom_from_the_semiconductors": 67, "structure_from_the_learned_potential": {"lattice_angstrom": [[4.468, 8.936, 0.0], [-8.936, 8.936, 0.0], [2.804, 1.351, 46.968]], "species": ["Si", "Si", "Si", "Si", "Si", "Si", "Si", "Si", "Si", "Si", "La", "La", "La", "La", "Te", "La", "La", "Te", "Te", "Te", "Te", "Te", "Te", "La", "Cd", "Cd", "Cd", "Cd", "Cd", "La", "La", "Te", "Te", "Te", "Te", "Te", "Te", "Zn", "Zn", "Zn", "Zn", "Zn", "Zn", "Te", "Te", "Te", "Te", "Te", "Te", "Cd", "Cd", "Cd", "Cd", "Cd", "Cd", "Te", "Te", "Te", "Te", "Te", "Te", "Zn", "Zn", "Zn", "Zn", "Zn", "Zn", "Te", "Te", "Te", "Te", "Te", "Te", "Cd", "Cd", "Cd", "Cd", "Cd", "Cd", "Te", "Te", "Te", "Te", "Te", "Te", "Zn", "Zn", "Zn", "Zn", "Zn", "Zn", "Te", "Te", "Te", "Te", "Te", "Te", "Cd", "Cd", "Cd", "Cd", "Cd", "Cd", "Te", "Te", "Te", "Te", "Te", "Te", "Zn", "Zn", "Zn", "Zn", "Zn", "La", "Te", "Te", "Te", "Te", "Te", "Te", "Te", "La", "La", "La", "La", "La", "La", "La", "Si", "Si", "Si", "Si", "Si", "Si", "Si", "Si", "Si", "Si", "La", "La", "La", "La", "La", "La", "La", "La", "La", "La", "Si", "Si", "Si", "Si", "Si", "Si", "Si", "Si", "Si", "Si", "La", "La", "La", "La", "La", "La", "La", "La", "La", "La", "Si", "Si", "Si", "Si", "Si", "Si", "Si", "Si", "Si", "Si", "La", "La", "La", "La", "La", "La", "La", "La", "La", "La"], "cartesian_positions_angstrom": [[-3.555, 9.523, -17.644], [-0.037, 11.451, -17.527], [2.818, 5.77, -17.402], [-7.029, 7.556, -17.574], [-0.898, 4.082, -17.388], [-2.424, 11.69, -17.284], [-3.346, 4.645, -17.211], [4.106, 7.759, -16.841], [-6.006, 9.773, -17.162], [0.398, 6.085, -16.756], [1.75, 3.577, -15.506], [-4.697, 7.493, -15.615], [-1.548, 9.742, -15.238], [-3.474, 13.947, -15.42], [1.613, 9.18, -15.034], [-2.566, 3.47, -14.672], [-4.386, 17.747, -13.932], [-4.639, 10.66, -14.274], [-2.359, 6.628, -13.7], [-1.076, 12.348, -13.413], [-5.622, 14.438, -13.135], [-2.064, 15.814, -13.103], [0.037, 3.068, -12.9], [0.614, 6.992, -12.958], [-3.926, 9.834, -11.708], [-0.736, 9.883, -11.786], [2.417, 9.673, -11.19], [-2.372, 7.592, -10.928], [-6.765, 9.309, -11.015], [-6.808, 12.974, -10.424], [-2.159, 13.572, -10.607], [0.071, 6.612, -9.577], [-4.539, 15.554, -9.459], [-4.299, 11.384, -9.238], [0.034, 11.282, -9.359], [-4.571, 6.736, -9.32], [-0.088, 2.114, -9.212], [-4.414, 4.549, -7.8], [-4.477, 8.98, -7.792], [-4.451, 13.621, -7.709], [0.007, -0.154, -7.806], [-0.094, 4.429, -7.867], [0.016, 8.992, -7.899], [-2.234, 13.403, -6.376], [-6.702, 8.936, -6.376], [2.234, 4.468, -6.376], [2.234, 8.936, -6.376], [-2.234, 4.468, -6.376], [-2.234, 8.936, -6.376], [-2.234, 11.169, -4.653], [-6.702, 6.702, -4.653], [-6.702, 11.169, -4.653], [2.234, 6.702, -4.653], [-2.234, 2.234, -4.653], [-2.234, 6.702, -4.653], [0.0, 11.169, -2.929], [-4.468, 6.702, -2.929], [-4.468, 11.169, -2.929], [-4.468, 15.637, -2.929], [0.0, 2.234, -2.929], [0.0, 6.702, -2.929], [-4.468, 4.468, -1.464], [-4.468, 8.936, -1.464], [-4.468, 13.403, -1.464], [0.0, 0.0, -1.464], [0.0, 4.468, -1.464], [0.0, 8.936, -1.464], [-2.234, 13.403, 0.0], [-6.702, 8.936, 0.0], [2.234, 4.468, 0.0], [2.234, 8.936, 0.0], [-2.234, 4.468, 0.0], [-2.234, 8.936, 0.0], [-2.234, 11.169, 1.724], [-6.702, 6.702, 1.724], [-6.702, 11.169, 1.724], [2.234, 6.702, 1.724], [-2.234, 2.234, 1.724], [-2.234, 6.702, 1.724], [0.0, 11.169, 3.447], [-4.468, 6.702, 3.447], [-4.468, 11.169, 3.447], [-4.468, 15.637, 3.447], [0.0, 2.234, 3.447], [0.0, 6.702, 3.447], [-4.468, 4.468, 4.912], [-4.468, 8.936, 4.912], [-4.468, 13.403, 4.912], [0.0, 0.0, 4.912], [0.0, 4.468, 4.912], [0.0, 8.936, 4.912], [-2.234, 13.403, 6.376], [-6.702, 8.936, 6.376], [2.234, 4.468, 6.376], [2.234, 8.936, 6.376], [-2.234, 4.468, 6.376], [-2.234, 8.936, 6.376], [-2.384, 11.169, 8.014], [-6.513, 6.697, 8.121], [-6.964, 11.171, 8.091], [2.328, 6.707, 8.024], [-2.214, 2.229, 8.071], [-2.082, 6.704, 8.113], [-0.11, 11.118, 9.642], [-4.629, 11.132, 9.708], [-4.378, 15.582, 9.747], [0.186, 6.777, 9.815], [-0.152, 2.266, 10.037], [-4.286, 6.744, 10.027], [-0.046, 13.243, 11.135], [-4.648, 13.33, 11.164], [-8.874, 8.824, 11.23], [-4.566, 9.129, 11.363], [0.128, 4.637, 11.408], [-0.093, 9.114, 12.134], [-2.337, 13.366, 12.546], [-6.647, 12.895, 12.882], [-6.772, 8.698, 12.939], [2.752, 8.296, 13.183], [-1.157, 6.212, 13.231], [1.062, 12.086, 13.309], [-2.951, 9.477, 13.461], [-4.596, 6.556, 13.972], [-4.49, 14.497, 14.43], [-5.338, 10.709, 15.207], [-1.45, 11.947, 15.386], [1.181, 6.793, 15.533], [-8.659, 8.866, 15.612], [-2.094, 4.656, 15.797], [-2.569, 14.782, 16.715], [-3.547, 7.429, 16.784], [-0.04, 9.321, 16.846], [-6.275, 13.107, 16.884], [-0.914, 2.167, 17.089], [-3.871, 12.684, 17.148], [-4.707, 5.345, 17.25], [-1.181, 7.214, 17.431], [-7.416, 10.905, 17.423], [2.314, 9.002, 17.482], [-5.148, 15.344, 18.6], [1.003, 11.663, 18.688], [-6.041, 8.168, 18.534], [0.187, 4.57, 18.738], [-2.571, 9.905, 18.569], [-5.599, 11.756, 19.756], [0.583, 8.125, 19.869], [-2.063, 13.475, 19.704], [-0.257, 0.981, 19.862], [-2.988, 6.307, 19.797], [1.969, 5.473, 21.069], [-0.762, 10.806, 21.038], [-3.372, 16.181, 21.008], [-1.646, 3.67, 21.087], [-4.298, 9.026, 20.995], [-3.142, 11.146, 21.552], [3.156, 7.57, 21.615], [0.414, 12.916, 21.599], [-6.671, 9.366, 21.566], [-0.445, 5.771, 21.638], [-4.472, 13.829, 22.82], [1.798, 10.265, 22.856], [-5.372, 6.682, 22.798], [0.898, 3.114, 22.858], [-1.783, 8.481, 22.818], [-4.939, 10.265, 24.007], [1.382, 6.702, 24.05], [-1.38, 12.041, 24.003], [-3.994, 17.417, 24.021], [-2.241, 4.901, 24.022], [-6.274, 12.916, 25.298], [0.064, 9.354, 25.262], [-2.729, 14.716, 25.236], [-0.852, 2.197, 25.299], [-3.585, 7.576, 25.191], [-3.913, 12.583, 25.801], [2.496, 9.036, 25.905], [-4.791, 5.47, 25.734], [-7.443, 10.788, 25.91], [-1.136, 7.276, 25.774], [-5.193, 15.263, 27.138], [1.104, 11.729, 26.984], [-6.116, 8.111, 27.052], [0.172, 4.586, 27.034], [-2.515, 9.91, 26.958], [-5.715, 11.666, 28.33], [0.712, 8.235, 28.272], [-2.131, 13.494, 28.124], [-0.26, 1.038, 28.586], [-2.982, 6.421, 28.077]]}, "structure_relaxed_in_r2scan": {"lattice_angstrom": [[4.468, 8.936, 0.0], [-8.936, 8.936, 0.0], [2.769, 1.383, 47.114]], "species": ["Si", "Si", "Si", "Si", "Si", "Si", "Si", "Si", "Si", "Si", "La", "La", "La", "La", "Te", "La", "La", "Te", "Te", "Te", "Te", "Te", "Te", "La", "Cd", "Cd", "Cd", "Cd", "Cd", "La", "La", "Te", "Te", "Te", "Te", "Te", "Te", "Zn", "Zn", "Zn", "Zn", "Zn", "Zn", "Te", "Te", "Te", "Te", "Te", "Te", "Cd", "Cd", "Cd", "Cd", "Cd", "Cd", "Te", "Te", "Te", "Te", "Te", "Te", "Zn", "Zn", "Zn", "Zn", "Zn", "Zn", "Te", "Te", "Te", "Te", "Te", "Te", "Cd", "Cd", "Cd", "Cd", "Cd", "Cd", "Te", "Te", "Te", "Te", "Te", "Te", "Zn", "Zn", "Zn", "Zn", "Zn", "Zn", "Te", "Te", "Te", "Te", "Te", "Te", "Cd", "Cd", "Cd", "Cd", "Cd", "Cd", "Te", "Te", "Te", "Te", "Te", "Te", "Zn", "Zn", "Zn", "Zn", "Zn", "La", "Te", "Te", "Te", "Te", "Te", "Te", "Te", "La", "La", "La", "La", "La", "La", "La", "Si", "Si", "Si", "Si", "Si", "Si", "Si", "Si", "Si", "Si", "La", "La", "La", "La", "La", "La", "La", "La", "La", "La", "Si", "Si", "Si", "Si", "Si", "Si", "Si", "Si", "Si", "Si", "La", "La", "La", "La", "La", "La", "La", "La", "La", "La", "Si", "Si", "Si", "Si", "Si", "Si", "Si", "Si", "Si", "Si", "La", "La", "La", "La", "La", "La", "La", "La", "La", "La"], "cartesian_positions_angstrom": [[-3.526, 9.483, -17.656], [-0.024, 11.406, -17.503], [2.826, 5.746, -17.456], [-6.986, 7.545, -17.605], [-0.842, 4.064, -17.452], [-2.414, 11.689, -17.31], [-3.312, 4.592, -17.269], [4.149, 7.728, -16.863], [-5.964, 9.767, -17.237], [0.428, 6.065, -16.805], [1.767, 3.556, -15.545], [-4.704, 7.514, -15.595], [-1.572, 9.774, -15.198], [-3.449, 14.001, -15.456], [1.567, 9.135, -15.002], [-2.582, 3.441, -14.729], [-4.434, 17.734, -13.994], [-4.661, 10.666, -14.292], [-2.33, 6.6, -13.755], [-1.053, 12.389, -13.383], [-5.582, 14.385, -13.146], [-2.068, 15.897, -13.016], [0.014, 3.091, -12.936], [0.63, 6.904, -12.993], [-3.793, 9.84, -11.747], [-0.532, 9.818, -11.869], [2.458, 9.429, -11.256], [-2.346, 7.629, -10.968], [-6.742, 9.431, -11.131], [-6.803, 12.783, -10.522], [-2.171, 13.622, -10.618], [0.086, 6.639, -9.577], [-4.542, 15.586, -9.448], [-4.278, 11.369, -9.21], [0.021, 11.28, -9.378], [-4.546, 6.721, -9.318], [-0.178, 2.153, -9.22], [-4.421, 4.519, -7.82], [-4.473, 8.943, -7.801], [-4.462, 13.63, -7.729], [0.012, -0.099, -7.835], [-0.096, 4.459, -7.892], [0.008, 9.022, -7.923], [-2.234, 13.403, -6.376], [-6.702, 8.936, -6.376], [2.234, 4.468, -6.376], [2.234, 8.936, -6.376], [-2.234, 4.468, -6.376], [-2.234, 8.936, -6.376], [-2.234, 11.169, -4.653], [-6.702, 6.702, -4.653], [-6.702, 11.169, -4.653], [2.234, 6.702, -4.653], [-2.234, 2.234, -4.653], [-2.234, 6.702, -4.653], [0.0, 11.169, -2.929], [-4.468, 6.702, -2.929], [-4.468, 11.169, -2.929], [-4.468, 15.637, -2.929], [0.0, 2.234, -2.929], [0.0, 6.702, -2.929], [-4.468, 4.468, -1.464], [-4.468, 8.936, -1.464], [-4.468, 13.403, -1.464], [0.0, 0.0, -1.464], [0.0, 4.468, -1.464], [0.0, 8.936, -1.464], [-2.234, 13.403, 0.0], [-6.702, 8.936, 0.0], [2.234, 4.468, 0.0], [2.234, 8.936, 0.0], [-2.234, 4.468, 0.0], [-2.234, 8.936, 0.0], [-2.234, 11.169, 1.724], [-6.702, 6.702, 1.724], [-6.702, 11.169, 1.724], [2.234, 6.702, 1.724], [-2.234, 2.234, 1.724], [-2.234, 6.702, 1.724], [0.0, 11.169, 3.447], [-4.468, 6.702, 3.447], [-4.468, 11.169, 3.447], [-4.468, 15.637, 3.447], [0.0, 2.234, 3.447], [0.0, 6.702, 3.447], [-4.468, 4.468, 4.912], [-4.468, 8.936, 4.912], [-4.468, 13.403, 4.912], [0.0, 0.0, 4.912], [0.0, 4.468, 4.912], [0.0, 8.936, 4.912], [-2.234, 13.403, 6.376], [-6.702, 8.936, 6.376], [2.234, 4.468, 6.376], [2.234, 8.936, 6.376], [-2.234, 4.468, 6.376], [-2.234, 8.936, 6.376], [-2.371, 11.167, 8.016], [-6.497, 6.697, 8.147], [-6.952, 11.17, 8.118], [2.333, 6.708, 8.031], [-2.215, 2.23, 8.084], [-2.123, 6.698, 8.13], [-0.107, 11.148, 9.625], [-4.598, 11.139, 9.695], [-4.382, 15.585, 9.721], [0.17, 6.784, 9.765], [-0.155, 2.284, 10.011], [-4.29, 6.736, 10.02], [-0.073, 13.24, 11.192], [-4.652, 13.339, 11.155], [-8.897, 8.837, 11.212], [-4.521, 9.139, 11.379], [0.122, 4.687, 11.401], [-0.094, 9.117, 12.146], [-2.378, 13.381, 12.562], [-6.676, 12.874, 12.798], [-6.753, 8.746, 12.811], [2.753, 8.24, 13.127], [-1.156, 6.223, 13.212], [1.073, 12.042, 13.29], [-2.935, 9.458, 13.494], [-4.722, 6.585, 14.069], [-4.574, 14.375, 14.52], [-5.377, 10.738, 15.137], [-1.471, 11.911, 15.393], [1.193, 6.777, 15.539], [-8.586, 8.811, 15.551], [-2.146, 4.686, 15.763], [-2.598, 14.808, 16.703], [-3.542, 7.456, 16.763], [-0.004, 9.303, 16.805], [-6.283, 13.068, 16.881], [-0.89, 2.16, 17.025], [-3.869, 12.642, 17.205], [-4.727, 5.368, 17.269], [-1.17, 7.211, 17.42], [-7.42, 10.885, 17.439], [2.35, 9.002, 17.464], [-5.174, 15.368, 18.575], [1.001, 11.699, 18.648], [-6.04, 8.215, 18.486], [0.153, 4.602, 18.715], [-2.56, 9.96, 18.534], [-5.608, 11.766, 19.789], [0.588, 8.132, 19.859], [-2.071, 13.497, 19.718], [-0.252, 0.982, 19.844], [-2.999, 6.319, 19.793], [1.976, 5.446, 21.077], [-0.729, 10.8, 21.045], [-3.357, 16.156, 21.01], [-1.621, 3.646, 21.086], [-4.279, 9.02, 20.999], [-3.14, 11.167, 21.586], [3.156, 7.578, 21.64], [0.42, 12.932, 21.622], [-6.673, 9.379, 21.596], [-0.45, 5.793, 21.66], [-4.466, 13.809, 22.854], [1.824, 10.25, 22.905], [-5.346, 6.666, 22.826], [0.901, 3.088, 22.906], [-1.759, 8.478, 22.867], [-4.915, 10.245, 24.043], [1.399, 6.67, 24.093], [-1.35, 12.021, 24.048], [-3.978, 17.398, 24.06], [-2.217, 4.877, 24.074], [-6.274, 12.919, 25.354], [0.06, 9.361, 25.319], [-2.722, 14.738, 25.279], [-0.857, 2.196, 25.372], [-3.586, 7.581, 25.251], [-3.882, 12.575, 25.863], [2.495, 9.007, 25.978], [-4.762, 5.438, 25.81], [-7.417, 10.772, 25.978], [-1.117, 7.237, 25.851], [-5.198, 15.278, 27.215], [1.108, 11.727, 27.088], [-6.132, 8.125, 27.153], [0.173, 4.576, 27.13], [-2.519, 9.914, 27.035], [-5.704, 11.721, 28.425], [0.664, 8.25, 28.385], [-2.144, 13.539, 28.217], [-0.282, 1.08, 28.742], [-2.983, 6.454, 28.187]]}}], "notes_on_the_results": {"notes": ["in cells 1 and 2 the two interfaces together are rich in the semiconductor's anions, as the search could choose among a face's endings and add atoms; a real contact with fewer to draw on could have another barrier", "at electron barriers under 0.16 eV the Fermi level is inside r²SCAN's own conduction band, whose electrons may hold the barrier up", "in all of its cells the two crystals have mixed, so the interface isn't abrupt: the barrier there is that of the mixed layer found, and not of the contact's own crystal and face, and the interface energy includes the heat of that reaction, as far as this thin cell and short search let it go", "the search could add or remove atoms at the chemical potentials given, as if from a reservoir, and the interface energy includes what that gained; had the two crystals been their only source, with pure elements left over or the alloy's proportions shifted, the same cells would give 0.04 J/m², or less if those elements reacted in turn", "along (001) this ordered alloy is a stack of pure planes, and the search tried only three of each face's four endings, so which parent compound's layer meets the contact, and a surplus of up to a plane, may come from that limit or from only a slight preference"]}, "run_times": ["structure search with the learned potential PET-MAD, 2 runs (126 to 189 atoms): 571 to 968 s each on 16 vCPUs (AMD EPYC).", "r²SCAN relaxation in our DFT code (126 atoms): 299 s on 16 vCPUs (AMD EPYC).", "r²SCAN single point in our DFT code (126 atoms): 1,337 s on 16 vCPUs (AMD EPYC).", "r²SCAN relaxation in our DFT code (189 atoms): 303 s on 60 vCPUs (AMD EPYC).", "r²SCAN single point in our DFT code (189 atoms): 185 s on 60 vCPUs (AMD EPYC)."]}